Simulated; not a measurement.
{"formula": "Ca2ZrSnN4", "space_group": "P2/m", "property": "band gap", "method": {"name": "HSE06, without phonons or spin–orbit coupling, but for the values that name the coupling", "program": "dft", "known_error": "In our tests on 150 semiconductors to which it gave 1 to 4 eV, HSE06 missed the measured gap by 0.3 eV on average, and was up to about 1 eV too narrow in ionic ones."}, "notes": ["The change that spin–orbit coupling makes to the gap is from HSE06 made self-consistent with it.", "Coordinates of k are in the reciprocal axes of the conventional cell."], "structure": {"cell": {"a": 5.753, "b": 3.295, "c": 5.936, "beta": 109.8}, "sites": [["Ca", "1a", 0, 0, 0], ["Ca", "1e", 0.5, 0.5, 0], ["Zr", "1f", 0, 0.5, 0.5], ["Sn", "1g", 0.5, 0, 0.5], ["N", "2m", 0.2312, 0, 0.7209], ["N", "2n", 0.2628, 0.5, 0.2844]], "relaxed_in": "r²SCAN", "starting_structure": "a calculated one from the Alexandria database"}, "values": {"band_gap_eV": 2.15, "gap_type": "indirect", "valence_top_at": "Γ", "conduction_bottom_at": "zone-boundary point k = (0.5, 0.5, −0.5)", "least_direct_gap_eV": 2.25, "least_direct_gap_at": "Γ", "band_gap_with_spin_orbit_eV": 2.14, "least_direct_gap_with_spin_orbit_eV": 2.24}, "ground_state": {"method": "r²SCAN", "program": "dft", "energy_above_hull_meV_per_atom": 51, "band_gap_eV": 1.47, "band_gap_with_spin_orbit_eV": 1.46, "magnetic_order": "none"}, "run_times": {"this_property": ["HSE06 single point with band energies, 2 runs (8 atoms): 9 s (45 k-points, bands at 1 k-point) and 13 s (128 k-points, bands at 2 k-points) on 16 vCPUs.", "HSE06+SOC single point with band energies (8 atoms, 45 k-points, bands at 1 k-point): 25 s on 16 vCPUs (AMD EPYC).", "Together these used 13 vCPU-minutes."]}}